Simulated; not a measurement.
{"formula": "TiZn", "space_group": "P4/mmm", "property": "Bader charges", "method": {"name": "r²SCAN, with Bader's analysis of the density", "program": "our DFT code", "known_error": "In our tests on over 100 crystals, our DFT code's and VASP's mean charges of an element differed by 0.01 e in the median, and by about 0.3 e at most, in perchlorates, where our DFT code's match a calculation with all the electrons."}, "notes": ["A Bader charge is not an oxidation state: in a salt it's usually smaller, and in an alloy it also counts how the atoms share the space.", "Our own script averages the atoms' charges, and gives any maximum of the density on a bond between two like atoms of a non-metal or metalloid to those atoms.", "Electrons between the atoms, as in an electride, count as an atom's unless the density has a maximum there.", "The remaining notes are on the crystal's structure and ground state.", "r²SCAN can give a metal moments that are too large, or that the real one lacks, and can choose the wrong order."], "structure": {"cell": {"a": 2.822, "c": 3.858}, "sites": [["Ti", "1a", 0, 0, 0], ["Zn", "1d", 0.5, 0.5, 0.5]], "relaxed_in": "r²SCAN", "starting_structure": "a calculated one from the Open Quantum Materials Database"}, "values": {"mean_charges_e": {"Ti": 1.01, "Zn": -1.01}, "mean_basin_volumes_Å3": {"Ti": 12.2, "Zn": 18.5}}, "ground_state": {"method": "r²SCAN", "program": "our DFT code", "energy_above_hull_meV_per_atom": 0, "magnetic_order": "antiferromagnetic"}, "run_times": {"this_property": ["Our DFT code, r²SCAN single point with Bader charges (4 atoms, 3,456 k-points, spin-polarised): 36 s on 4 vCPUs (AMD EPYC)."]}}